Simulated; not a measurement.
{"fragment": "SiH2F2", "formula": "SiH2F2", "face": "Ir(100)", "about": "Part of a network of reactions for the thermal atomic layer deposition of Ir on itself. The slab was cut from the crystal at rev-vdW-DF2's lattice (a = 3.859 Å), and is 7.7 Å thick, with its lowest 60% of atoms held. In rev-vdW-DF2 its surface energy is 22% above that of the lowest face that was tried, (111). In rev-vdW-DF2's tests of this slab with Cl, CO and an adatom, a finer k-mesh than the energies' moved an energy of adsorption by up to 0.009 eV (0.5%), a wider cell (where the site was the same) by 0.02 eV (0.9%), and more held layers by 0.06 eV (3.3%), where the percentages are of those energies' mean size. This face is as it was cut. A real clean Ir(100) takes on a denser, nearly hexagonal top layer, which many adsorbates undo, and which wasn't calculated.", "method": "Plane-wave PAW DFT. rev-vdW-DF2 made the structures and vibrations, from starts that learned potentials proposed, and r²SCAN+rVV10, optB88-vdW and RPBE are single points on those structures. optB88-vdW is close kin to rev-vdW-DF2, so their agreement shows little, and RPBE has no dispersion, so it binds large fragments too weakly. A star marks what is adsorbed. Each fragment is alone in its cell on a clean face, where a film that grows is crowded and rough. Energies are electronic, with no zero-point energy unless they say so. The slab is Ir80, with its lowest 48 atoms held, in a cell of 1.19 nm² by 25 Å, with a dipole correction. Its k-mesh is 2×2 shifted for structures and 3×3 shifted for energies, which are extrapolated from a Gaussian smearing of 0.2 eV. Each energy had a search for lower electronic states. rev-vdW-DF2's also tested for a magnet, and the other methods have spin only where it found one. Free molecules and solids were relaxed in rev-vdW-DF2 too, in cells and meshes of their own, and each method has one cutoff for them and the slab. Atoms count as bonded within 1.22 times the sum of their covalent radii plus 0.1 Å, and hollows of different stacking aren't told apart. Wavenumbers are with the slab held still, so by the reduced mass the stretch of a bond to one of its atoms is too low, by up to about half where that atom is much the lighter.", "search": "The learned potential PET-MAD relaxed 112 starts, which were made by bringing the free molecule down onto the face, so a form that lies behind a barrier isn't among them. It then tried 64 changes to the lowest. Another learned potential relaxed 144 more starts. DFT relaxed 5 of the proposed structures.", "known_errors": ["Against 9 binding energies of H, O and small molecules on Ru, Rh and Ir, derived from measurements, the mean absolute error was 0.33 eV (29% of the mean size) in rev-vdW-DF2, 0.49 (43%) in r²SCAN+rVV10, 0.33 (29%) in optB88-vdW and 0.29 (25%) in RPBE. In rev-vdW-DF2, all of them were too strong. RPBE's error is mostly that of NH₃ and two alkanes, which it binds too weakly or not at all. In rev-vdW-DF2, 7 differences between them of over 0.2 eV (0.61 on average) were 25% off, and 100% had the right sign. So rev-vdW-DF2 missed our pass mark (0.2 eV and 25%, with differences under 50% off and 85% right in sign). Trends between faces are barely tested. No measured case had a halogen, a precursor or a large ligand, or was on Mo or a compound.", "A random 75 early fragments were searched again, about three times as hard and from another seed. In rev-vdW-DF2 that found a state over 0.1 eV lower (3% of a mean formation energy) in 6 of them, by at most 0.8 eV. The larger ones among them had had about 50 to 65 starts on PET-MAD, where later ones have 112."], "first_starts_that_became_something_else_on_PET-MAD": {"SiF2* + 2 H*": 42, "SiHF2* + H*": 33}, "outcome": "No minimum was found in which it stays whole. In rev-vdW-DF2 the lowest of its starts relaxed to SiF2* + 2 H*.", "run_times": ["a search for a fragment's poses with the learned potential PET-MAD (85 atoms): 766 s on 16 vCPUs (AMD EPYC).", "relaxations with a learned potential, and not DFT (85 atoms): 48 s on one shared H100.", "rev-vdW-DF2 relaxation of a slab, 6 runs (80 to 85 atoms): 58 to 516 s each on 16 vCPUs (AMD EPYC, Intel Xeon).", "rev-vdW-DF2 single point on a slab, with a search for lower electronic states, 2 runs (80 atoms): 29 to 641 s each on 16 vCPUs (AMD EPYC).", "r²SCAN+rVV10 single point on a slab, with a search for lower electronic states (80 atoms): 193 s on 16 vCPUs (AMD EPYC).", "optB88-vdW single point on a slab, with a search for lower electronic states (80 atoms): 49 s on 16 vCPUs (AMD EPYC).", "RPBE single point on a slab, with a search for lower electronic states (80 atoms): 56 s on 16 vCPUs (AMD EPYC)."]}